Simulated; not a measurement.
{"formula": "TlAuBr6", "space_group": "P-1", "property": "orbital make-up of the electronic states", "method": {"name": "r²SCAN+rVV10, with Löwdin's projections of the states", "program": "our DFT code", "known_error": "In our tests on 61 crystals, our DFT code and VASP agreed within 0.05 eV on a centre and 1 point on a share nine times in ten, but another choice of orbitals often changes a share by 10 to 60% of itself, and typically moves a centre by 0.1 eV, or by 0.3 for an early metal's d and 0.7 for a metal's p."}, "notes": ["Our DFT code projects the states on free atoms' orbitals, made orthogonal by Löwdin's method, and our own script averages over energy, so counts and shares are approximate.", "A shell's centre is the mean energy of the middle 80% of its filled states, over all its element's atoms, and its marks are the means around their 10% and 90% points. Its count includes its share of the bonds, so a formally empty shell has one too.", "Energies are from the valence-band top, and states are counted down to −12 eV, or −17 for Tl 6s, Tl 6p and Br 4p. A shell may have gaps between its marks, so its centre is a mean and needn't be a level. Weight in a distant band can pull a mark far out, and the centre too.", "The shares of the highest filled and the lowest empty state are means over any states that are degenerate with them. Those within 0.3 eV can differ, since a flatter band nearby can outweigh that state.", "The rest of the states lies in shells that aren't named, such as most elements' outer s, or in no orbital, as between the atoms. Most metals' empty p shells aren't projected on, so their neighbours' counts and shares take in part of that weight.", "These states are calculated without spin–orbit coupling, which would split Au 5d, Br 4p and Tl 6p.", "The remaining notes are on the crystal's structure and ground state.", "In our tests on compounds of Rh, Ir, Pd, Pt or Au with oxygen or a halogen, the gap in r²SCAN+rVV10 was typically 30 to 50% narrower than HSE06's, which may itself be too wide."], "values": {"filled_shells": {"Tl 6s": {"electrons_per_atom": 1.2, "centre_eV": -5.71, "lower_mark_eV": -10.8, "upper_mark_eV": -4.0}, "Tl 6p": {"electrons_per_atom": 1.4, "centre_eV": null, "lower_mark_eV": null, "upper_mark_eV": -1.4}, "Au 5d": {"electrons_per_atom": 9.2, "centre_eV": -3.73, "lower_mark_eV": -5.3, "upper_mark_eV": -1.5}, "Br 4p": {"electrons_per_atom": 5.2, "centre_eV": -1.52, "lower_mark_eV": -4.3, "upper_mark_eV": -0.3}}, "shares_within_0.3_eV_of_the_valence_band_top_percent": {"Br 4p": 96, "Au 5d": 3, "the rest": 1}, "shares_within_0.3_eV_of_the_conduction_band_bottom_percent": {"Br 4p": 68, "Au 5d": 24, "Tl 6s": 3, "Tl 6p": 1, "the rest": 4}, "shares_of_the_highest_filled_state_percent": {"Br 4p": 94, "Au 5d": 5}, "shares_of_the_lowest_empty_state_percent": {"Br 4p": 66, "Au 5d": 24, "Tl 6s": 4, "Tl 6p": 1, "the rest": 5}}, "structure": {"cell": {"a": 5.97, "b": 7.262, "c": 6.633, "alpha": 68.25, "beta": 72.52, "gamma": 81.96}, "sites": [["Tl", "1a", 0, 0, 0], ["Au", "1e", 0.5, 0.5, 0], ["Br", "2i", 0.0884, 0.7963, 0.3695], ["Br", "2i", 0.2632, 0.3807, 0.8298], ["Br", "2i", 0.4373, 0.8372, 0.7535]], "relaxed_in": "r²SCAN+rVV10", "starting_structure": "a calculated one from the Alexandria database"}, "ground_state": {"method": "r²SCAN+rVV10", "program": "our DFT code", "energy_above_hull_meV_per_atom": 33, "magnetic_order": "none"}, "notes_on_the_results": {"notes": ["Part of Tl 6p lies far down, among the s bands, which pull its lower mark down to −14.3 eV, and can pull its centre too, which comes out at −6.12 eV, so neither is given as a value."]}, "run_times": {"this_property": ["Our DFT code, r²SCAN+rVV10 single point with density of states (8 atoms, 100 k-points, 900-point k-mesh for the density of states): 37 s on 16 vCPUs (Intel Xeon)."]}}